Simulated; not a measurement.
{"formula": "PrAgPb", "space_group": "P6_3mc", "property": "band gap", "method": {"name": "HSE06, without phonons or spin–orbit coupling", "program": "our DFT code", "known_error": "In our tests HSE06 closed several narrow gaps, of up to 0.3 eV, and an optical one of 0.75 eV. A zero can also be false where the real crystal has a lower symmetry."}, "notes": ["The remaining notes are on the crystal's structure and ground state.", "Pr is calculated as trivalent, with its 4f electrons held in the core, so their moment and levels are left out. Its PAW file is pslibrary's, regenerated with an added f projector that was set by agreement with VASP.", "The ground state's values with spin–orbit coupling are our DFT code's without it, plus the changes that VASP finds in r²SCAN, since our DFT code can't add it with our PAW files that hold 4f electrons in the core."], "caution": "The crystal's structure or ground state is in some doubt; see the notes after the results.", "structure": {"cell": {"a": 4.874, "c": 7.8}, "sites": [["Pr", "2a", 0, 0, 0], ["Ag", "2b", "1/3", "2/3", 0.1923], ["Pb", "2b", "1/3", "2/3", 0.7813]], "relaxed_in": "r²SCAN", "starting_structure": "a calculated one from the Materials Project"}, "values": {"band_gap_eV": 0.0}, "ground_state": {"method": "r²SCAN", "program": "our DFT code", "energy_above_hull_meV_per_atom": 0, "band_gap_eV": 0.0, "band_gap_with_spin_orbit_eV": 0.0, "magnetic_order_without_4f_moments": "none"}, "notes_on_the_results": {"notes": ["The remaining notes are on the crystal's structure and ground state.", "Learned potentials relaxed some other structures of this formula and put them higher, and DFT didn't calculate them, so one may still be lower."]}, "run_times": {"this_property": ["Our DFT code, HSE06 single point with band energies (6 atoms, 144 k-points, bands at 2 k-points): 65 s on 16 vCPUs (AMD EPYC)."]}}